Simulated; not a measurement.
{"formula": "Li4MnV3(PO4)4", "space_group": "Pm", "property": "refractive index and optical absorption", "method": {"name": "r²SCAN+U by independent particles, moved to HSE06's gap, without excitons, local fields, phonons or spin–orbit coupling", "program": "dft", "known_error": "We have no test on magnets, and in our tests on 54 other crystals with direct gaps over 1.2 eV, it missed the refractive index measured below the gap by 3% on average."}, "notes": ["In a magnet one shift for all transitions is crude, and those within an ion's own shell, which colour many such crystals, are missing.", "The onsets share the error of HSE06's gap. In our tests on 44 magnetic insulators of 3d metals, HSE06 missed the measured gap, mostly an edge of absorption, by 0.7 eV on average, and was usually too wide.", "The remaining notes are on the crystal's structure and ground state.", "In our tests on oxides, the gap in r²SCAN with a U missed measured ones by 0.5 eV on average, and was about as often too wide as too narrow.", "r²SCAN+U can choose the wrong magnetic order, or give one to a crystal that really has none."], "caution": "The crystal's structure or ground state is in some doubt; see the notes after the results.", "values": {"refractive_index_at_long_wavelengths": 1.7, "electronic_permittivity": 2.9, "refractive_index_at_589_nm": 1.72, "refractive_index_at_589_nm_by_polarisation": {"along b": 1.71, "at 7° from c": 1.72, "nearly perpendicular to the bc plane": 1.73}, "birefringence_at_long_wavelengths": 0.025, "birefringence_at_589_nm": 0.026, "abbe_number": 59, "onset_of_direct_absorption_at_1_per_μm_eV": 4.45, "onset_above_band_gap_eV": 0.51, "onset_of_direct_absorption_at_10_per_μm_eV": 7.91, "direct_absorption_at_589_nm_per_μm": 0, "efficiency_of_an_ideal_solar_cell_0.5_μm_thick_by_direct_absorption_percent": 0.0}, "structure": {"cell": {"a": 4.706, "b": 6.037, "c": 10.368, "beta": 89.97}, "sites": [["Li", "2c", 0, 0.2487, 0], ["Li", "2c", 0.5006, 0.2518, 0.498], ["Mn", "1a", 0.9748, 0, 0.7221], ["V", "1a", 0.5232, 0, 0.2255], ["V", "1b", 0.0216, 0.5, 0.2733], ["V", "1b", 0.4799, 0.5, 0.7758], ["P", "1a", 0.0921, 0, 0.4079], ["P", "1a", 0.4116, 0, 0.9124], ["P", "1b", 0.5906, 0.5, 0.0907], ["P", "1b", 0.9117, 0.5, 0.5906], ["O", "1a", 0.2132, 0, 0.5458], ["O", "1a", 0.2892, 0, 0.0503], ["O", "1a", 0.7352, 0, 0.9074], ["O", "1a", 0.7684, 0, 0.4043], ["O", "1b", 0.2352, 0.5, 0.596], ["O", "1b", 0.2672, 0.5, 0.0958], ["O", "1b", 0.7111, 0.5, 0.9526], ["O", "1b", 0.7925, 0.5, 0.4524], ["O", "2c", 0.2285, 0.2035, 0.3386], ["O", "2c", 0.2772, 0.2033, 0.8427], ["O", "2c", 0.7281, 0.2971, 0.1606], ["O", "2c", 0.7741, 0.2978, 0.6607]], "relaxed_in": "r²SCAN+U (U = 1.7 eV on Mn and 1 eV on V)", "starting_structure": "a calculated one from the Materials Project"}, "ground_state": {"method": "r²SCAN+U", "program": "dft", "energy_above_hull_meV_per_atom": 10, "magnetic_order": "ferrimagnetic", "kind_of_order_is_decided_in_this_method": false}, "notes_on_the_results": {"notes": ["Every transition is moved up by 0.94 eV, which makes the least direct gap 4.03 eV, as in HSE06. The band gap in HSE06 is 3.94 eV, and without phonons nothing is absorbed between the two.", "The transition across r²SCAN+U's least direct gap, at Γ, is forbidden or nearly so: its Kane energy 2|p|²/m is under 0.01 eV. No transition at that point up to 3.0 eV higher has a mean Kane energy of 1 eV.", "Direct absorption that is under 1 per μm, but can still matter in a thick piece, begins at the least direct gap of 4.03 eV.", "Some polarisation reaches 1 per μm at 4.33 eV, and at 4.54 eV all of them do, a spread of 0.21 eV. The first polarisation lies along b and the last along c, 90° apart.", "Up to 11 eV, the mean ε₂, smoothed by 0.1 eV, has peaks of 0.37 at 6.0 eV and 2.9 at 10.2 eV.", "The remaining notes are on the crystal's structure and ground state.", "The magnetic order is undecided, since the lowest states are too close to rank with confidence."]}, "run_times": {"this_property": ["HSE06 single point with band energies (28 atoms, 30 k-points, bands at 7 k-points, spin-polarised): 1.7 min on 16 vCPUs (Intel Xeon).", "r²SCAN+U single point with independent-particle optics (28 atoms, 120 k-points, 30-point k-mesh for the optics, 183 bands, k·p interpolation between the k-points, spin-polarised): 69 s on 16 vCPUs (AMD EPYC).", "r²SCAN+U single point with independent-particle optics (28 atoms, 120 k-points, 1 k-point for the optics, 61 empty bands, spin-polarised): 2.0 min on 16 vCPUs (Intel Xeon).", "Together these used 78 vCPU-minutes."]}}